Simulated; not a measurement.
{"subject": "Diffusion of one Mo adatom on Ta(110) with Ge in a quarter of its top layer", "series": ["Adatoms on Ta(110) with Ge in a quarter of its top layer, in which the adatom changes", "Mo adatoms on Ta(110), with a solute in a quarter of its top layer, in which the solute changes"], "substrate": "The cell has Ta₆₀Ge₄ and one adatom, in 11.41 × 11.41 Å at 109°, and is 22.5 Å high. It was cut from the bcc crystal (a = 3.294 Å in r²SCAN+rVV10), with close-packed rows along x, and its lowest 32 atoms are held. The added element's arrangement is a chosen model, p(2×2), and wasn't compared with others, such as mixed, clustered or misfitted ones. The clean slab was relaxed in each semilocal method, also from one random shake, after which it distorted by up to 0.47 Å in RPBE (which lowers the cell by 0.05 eV). Each method keeps its own lowest structure, and the others' began from r²SCAN+rVV10's. The lowest site's slab was also relaxed without its adatom. That found nothing lower in PBEsol and RPBE. It ended under that clean slab, by 0.03 eV in r²SCAN+rVV10 (with atoms moved by up to 0.2 Å). So there adsorption energies count from that reconstructed layer, which this cell's size may select, and whose arrangement the site may or may not share. The clean surface's other values, the changes from it and the names of places are of the first structure. No other reconstruction was tried, whatever the real face does.", "method": {"r²SCAN+rVV10": "Plane-wave PAW in the DFT code, with a cutoff of 450 eV (the middle of a smooth one), 3 × 3 k-points centred on Γ, Gaussian smearing of 0.15 eV extrapolated to zero, and a dipole correction. Spin is collinear, with a free moment. Each site and saddle is converged to 0.03 eV/Å on DFT's own forces, and each saddle's DFT curvature along its path is negative or nearly zero, unless a doubt says otherwise. Forces had an SCF tolerance of 1e-6 eV an atom, which is looser than the default. Each energy had the default, and the program's search for lower electronic states.", "PBEsol": "Converged in the same way at its own lattice constant (-0.4%), with a cutoff of 420 eV. Its points began at r²SCAN+rVV10's, and it had no search of its own for other sites or paths.", "RPBE": "Converged in the same way at its own lattice constant (+1.4%), with a cutoff of 420 eV. r²SCAN+rVV10's points didn't give its barriers, so it had a search of its own, from those paths.", "search": "The learned potential PET-MAD-S v1.6.0 and then PET-OMat-S v1.0.0, corrected to this case's 45 r²SCAN+rVV10 points, proposed the structures. From 13 unlike places it found 3 sites and traced 6 paths between sites, and 5 exchanges with one surface atom, of which DFT followed the lowest if it came within about 0.6 eV of the hops. Every energy here is DFT's, but which sites a saddle joins, and the stability of each point in other directions, rest on that corrected potential.", "left_out": "The energies have no zero-point or thermal part, and no spin–orbit coupling. The cell is neutral, and the surface has no defects but those named."}, "known_errors": ["No measurement on a strained, capped, alloyed or partly covered metal was compared. Against 87 measured barriers on flat faces, mostly of metals, r²SCAN+rVV10's median error is 26% (0.08 eV), more often too high than too low, which misses our mark of 20%. Between cases that share an adatom or a substrate and differ by over 0.1 eV, it has the right order in 169 of 186 pairs, with a mean error of 47% of the mean difference. The measurements have errors too, and those of different laboratories sometimes differ severalfold. On the 67 that all three have, the median errors are 25% in r²SCAN+rVV10, 26% in PBEsol and 19% in RPBE.", "Against 26 measured adsorption energies of metal atoms, nearly all on metals, r²SCAN+rVV10's median error is 26% (0.53 eV; always guessing the measured median gives 15%), and it binds too strongly in 21. That misses our mark of 10%.", "A harder search from other starts, begun on another potential, was made for 24 random cases of this sort. It changed none of 31 barriers by over 0.03 eV, and 2 more had a value in only one of the searches. Rearranged structures are only met by chance, and it met one over 0.1 eV below the usual search's lowest in 1 of those cases. In one its lowest site was 1.6 eV (20%) higher.", "In 15 random cases on flat metals, two more layers with a finer k-mesh and more vacuum changed barriers by a mean of 0.01 eV (2% of their mean size) and at most 0.03 eV, and adsorption energies by a mean of 0.04 eV (1% or less of their mean size) and at most 0.14 eV. In 1 case the larger cell gave no barrier. In one more the two cells' lowest sites were unlike structures, 2.8 eV apart.", "In 11 random cases on flat metals, a wider cell changed barriers by a mean of 0.01 eV (3% of their mean size) and at most 0.07 eV, and adsorption energies by a mean of 0.04 eV (1% of their mean size) and at most 0.11 eV. In one more the two cells' lowest sites were unlike structures, 1.1 eV apart."], "meanings": "An adsorption energy is from the clean slab and the free atom, and is negative where the atom binds. A barrier for hopping is the highest saddle on the lowest route that was found from the adatom's lowest site to a copy of it, less that site's energy. A structure counts as rearranged, and not as a site, if an atom of the slab has left its place, or if the adatom lies over 2 Å below where it would touch the slab from above (by covalent radii). In an exchange the adatom takes a surface atom's place, and that atom becomes the adatom. Its barrier also counts from the lowest site.", "doubts": ["Some of these results are doubtful; see the notes after them."], "energies_eV": {"barrier for hopping, in the easiest direction": {"r²SCAN+rVV10": 1.571, "PBEsol": 1.56}, "barrier for exchange with a surface atom": {"r²SCAN+rVV10": 0.699, "PBEsol": 0.611, "RPBE": 0.514}, "adsorption energy": {"r²SCAN+rVV10": -4.937, "PBEsol": -5.965, "RPBE": -4.772}, "energy after an exchange, from the adatom's lowest site": {"r²SCAN+rVV10": -1.083}}, "not_found": ["The barrier for hopping in the easiest direction isn't given in RPBE, as a structure that it uses has a whole endless row of the surface slid along, which only so small a cell allows."], "agreement_between_methods": ["The barrier for hopping spans 0.011 eV among these 2 methods, or 1% of their mean size.", "The adsorption energy spans 1.193 eV among these 3 methods, or 23% of their mean size.", "Of the easiest hop and exchange, exchange is lower in r²SCAN+rVV10 and PBEsol.", "They agree on the sign of each energy that more than one of them gives."], "routes_in_r²SCAN+rVV10": {"barrier for hopping, in the easiest direction": "Routes of this height span the whole plane. On the corrected potential one of them has 3 moves, of 2.8, 0.6 and 2.6 Å, and advances by (-1.9, 5.4) Å.", "barrier for exchange with a surface atom": "On the corrected potential the Ge atom that is pushed out ends 3.4 Å from where the adatom was."}, "sites_and_saddles_in_r²SCAN+rVV10": {"lowest site": {"place": "a long bridge (the lattice's own site)", "nearest_neighbours_A": "1 Ge at 2.48, 1 Ta at 2.48, 1 Ta at 2.57, 1 Ta at 2.58", "height_over_the_clean_slab's_outermost_atom_A": 1.32, "most_displaced_atom_of_the_slab": "Ta, by 0.42 Å", "adatom's_Bader_charge_e": -0.41, "adatom's_Hirshfeld_moment_muB": 0.0, "atoms_around_the_adatom_A": "Mo 0.00 0.00 0.00; Ge -1.30 -1.53 -1.46; Ta 1.21 1.63 -1.42; Ta 1.76 -1.29 -1.37; Ta -1.73 1.33 -1.37; Ta 0.00 0.02 -3.53"}, "saddle of the hop": {"energy_over_the_lowest_site_eV": 1.571, "place": "0.3 Å from a short bridge", "nearest_neighbours_A": "1 Ta at 2.37, 1 Ta at 2.43", "height_over_the_clean_slab's_outermost_atom_A": 1.8, "most_displaced_atom_of_the_slab": "Ge, by 0.58 Å", "adatom's_Bader_charge_e": -0.31, "adatom's_Hirshfeld_moment_muB": 1.35, "cell's_moment_muB": 1.56, "adatom's_rough_share_of_the_motion_along_the_path": 0.93, "atoms_around_the_adatom_A": "Mo 0.00 0.00 0.00; Ta 1.41 0.29 -1.88; Ta -1.54 -0.14 -1.88; Ta 0.16 2.74 -1.80; Ta 1.53 -2.55 -1.88; Ge -1.28 -2.89 -1.60"}, "saddle of the exchange": {"energy_over_the_lowest_site_eV": 0.699, "nearest_neighbours_A": "1 Ge at 2.50, 1 Ta at 2.52, 2 Ta at 2.54", "height_over_the_clean_slab's_outermost_atom_A": 0.86, "most_displaced_atom_of_the_slab": "Ge, by 1.37 Å, with its neighbours 1 Mo at 2.50, 1 Ta at 2.60, 1 Ta at 2.62, 1 Ta at 2.81, 1 Ta at 2.83 Å", "adatom's_Bader_charge_e": -0.5, "adatom's_Hirshfeld_moment_muB": 0.32, "cell's_moment_muB": 0.17, "adatom's_rough_share_of_the_motion_along_the_path": 0.63, "atoms_around_the_adatom_A": "Mo 0.00 0.00 0.00; Ge 0.92 2.27 -0.47; Ta -2.25 0.68 -0.92; Ta -1.18 -2.05 -0.91; Ta 1.71 -1.62 -0.95; Ta -0.13 -0.32 -3.04; Ta 3.41 1.09 -1.01; Ta -1.06 2.34 -3.02"}, "end of the exchange": {"energy_over_the_lowest_site_eV": -1.083, "nearest_neighbours_A": "1 Ge at 2.54, 3 Ta at 2.73, 2 Ta at 2.74, 1 Ta at 2.79, 2 Ta at 3.27", "height_over_the_clean_slab's_outermost_atom_A": -0.06, "most_displaced_atom_of_the_slab": "Ge, by 2.49 Å, with its neighbours 1 Ta at 2.54, 1 Mo at 2.54, 2 Ta at 2.81 Å", "place": "in the place of the atom that it pushed out", "adatom's_Bader_charge_e": -0.54, "adatom's_Hirshfeld_moment_muB": 0.0, "atoms_around_the_adatom_A": "Mo 0.00 0.00 0.00; Ge 1.03 1.45 1.82; Ta -2.72 -0.01 -0.07; Ta 0.89 -2.58 -0.07; Ta 2.73 0.09 0.04; Ta -0.82 2.61 0.04; Ta -0.93 -1.31 -2.21; Ta 0.98 1.38 -2.22; Ta 1.94 -1.32 -2.28; Ta -1.89 1.39 -2.28; Ta -1.94 -2.74 0.02; Ta 2.05 2.89 0.00"}, "other site 1": {"energy_over_the_lowest_site_eV": 0.287, "nearest_neighbours_A": "1 Ta at 2.44, 1 Ta at 2.51, 1 Ge at 2.62, 1 Ta at 2.72", "height_over_the_clean_slab's_outermost_atom_A": 1.13, "most_displaced_atom_of_the_slab": "Ge, by 1.30 Å, with its neighbours 1 Ta at 2.59, 1 Ta at 2.62, 1 Ta at 2.63, 1 Ta at 2.80, 1 Ta at 2.91, 1 Ta at 2.95 Å", "adatom's_Bader_charge_e": -0.48, "adatom's_Hirshfeld_moment_muB": 0.01, "cell's_moment_muB": 0.14, "atoms_around_the_adatom_A": "Mo 0.00 0.00 0.00; Ta 0.34 2.13 -1.14; Ta -1.28 -1.83 -1.15; Ge 1.63 -1.67 -1.20; Ta -2.27 0.91 -1.19; Ta -0.07 -0.19 -3.11; Ta 2.98 0.83 -1.29"}}, "in_the_other_searches": {"RPBE": {"lowest site": {"nearest_neighbours_A": "1 Ta at 2.52, 1 Ge at 2.52, 1 Ta at 2.61, 1 Ta at 2.62", "size_of_the_adatom's_moment_muB": 0.0}, "saddle of the easiest hop": {"nearest_neighbours_A": "1 Ta at 2.47, 1 Ta at 2.48, 1 Ge at 2.82, 1 Ta at 2.90", "size_of_the_adatom's_moment_muB": 0.0}}}, "clean_surface": {"work_function_eV": {"r²SCAN+rVV10": 4.37, "PBEsol": 4.36, "RPBE": 4.16}, "top_layer's_d_band_centre_from_the_Fermi_level_eV": {"r²SCAN+rVV10": {"Ta": 1.08}}}, "free_atom": {"moment_muB": {"r²SCAN+rVV10": 6.0, "PBEsol": 6.0, "RPBE": 6.0}}, "notes_on_the_results": {"doubts": ["RPBE converged on a lower minimum than the one given, which the search's last paths don't include, so it may have missed a lower site.", "The search met a structure in which the atom has gone beneath the surface, or displaced or reacted with its atoms, and which is 1.06 eV lower in RPBE. So any barriers are those of a metastable adatom, and the barrier to that structure, which wasn't calculated, may be lower.", "In RPBE a path between sites that is lower than the hop leads down into a rearranged structure, on the corrected potential. It wasn't counted as a hop, so the atom may well sink or react before it hops, and no rates are given.", "At the saddle of the hop an atom far from the adatom has moved by 0.6 Å, so its energy probably depends on the cell's size.", "The clean slab takes another structure in RPBE than in r²SCAN+rVV10, so their values are for unlike surfaces."]}, "run_times": ["r²SCAN+rVV10 relaxation of a bulk metal in the DFT code (1 atoms): 12 s on 8 vCPUs (AMD EPYC).", "r²SCAN+rVV10 relaxation of a clean slab (64 atoms): 969 s on 16 vCPUs (AMD EPYC).", "search for sites and paths on the learned potential PET-MAD-S v1.6.0 (65 atoms): 1,063 s on 8 vCPUs (AMD EPYC).", "r²SCAN+rVV10 single points that steer the search in the DFT code, 13 runs (65 atoms): 249 to 1,613 s each on 16 vCPUs (AMD EPYC, Intel Xeon, Intel Xeon 6975P-C).", "search for sites and paths on the learned potential PET-OMat-S v1.0.0, corrected to the DFT points so far, 24 runs (65 atoms): 328 to 2,109 s each on 16 vCPUs (AMD EPYC, Intel Xeon).", "search for sites and paths on the learned potential PET-OMat-S v1.0.0, corrected to the DFT points so far, 8 runs (65 atoms): 283 to 2,716 s each on 8 vCPUs (AMD EPYC, Intel Xeon).", "r²SCAN+rVV10 points that settle a minimum, and its search for lower states, in the DFT code, 3 runs (65 atoms): 2,415 to 3,329 s each on 16 vCPUs (AMD EPYC, AMD EPYC 9755).", "r²SCAN+rVV10 points that settle a saddle, and its search for lower states, in the DFT code, 2 runs (65 atoms): 3,368 to 3,375 s each on 16 vCPUs (Intel Xeon).", "r²SCAN+rVV10 single point of a clean slab, with the search for lower states, in the DFT code (64 atoms): 1,210 s on 16 vCPUs (AMD EPYC).", "r²SCAN+rVV10 states of a free atom in the DFT code (1 atoms): 25 s on 8 vCPUs (AMD EPYC).", "r²SCAN+rVV10 single points for the adatom's vibrations in the DFT code, 2 runs (65 atoms): 363 to 1,206 s each on 16 vCPUs (AMD EPYC).", "PBEsol relaxation of a bulk metal in the DFT code (1 atoms): 8 s on 8 vCPUs (AMD EPYC).", "PBEsol relaxation of a clean slab, 2 runs (64 atoms): 63 to 546 s each on 16 vCPUs (AMD EPYC, Intel Xeon).", "PBEsol single point of a clean slab, with the search for lower states, in the DFT code (64 atoms): 1,036 s on 16 vCPUs (Intel Xeon).", "PBEsol states of a free atom in the DFT code (1 atoms): 10 s on 8 vCPUs (AMD EPYC).", "PBEsol points that settle a minimum, and its search for lower states, in the DFT code, 2 runs (65 atoms): 582 to 1,308 s each on 16 vCPUs (Intel Xeon).", "PBEsol points that settle a saddle, and its search for lower states, in the DFT code, 2 runs (65 atoms): 1,039 to 1,087 s each on 16 vCPUs (AMD EPYC, Intel Xeon).", "RPBE relaxation of a bulk metal in the DFT code (1 atoms): 9 s on 8 vCPUs (AMD EPYC).", "RPBE relaxation of a clean slab, 2 runs (64 atoms): 120 to 936 s each on 16 vCPUs (AMD EPYC, Intel Xeon).", "RPBE single point of a clean slab, with the search for lower states, in the DFT code (64 atoms): 1,092 s on 16 vCPUs (Intel Xeon Platinum 8488C).", "RPBE states of a free atom in the DFT code (1 atoms): 9 s on 8 vCPUs (AMD EPYC).", "RPBE points that settle a minimum, and its search for lower states, in the DFT code, 14 runs (65 atoms): 543 to 4,657 s each on 16 vCPUs (AMD EPYC, Intel Xeon).", "RPBE points that settle a saddle, and its search for lower states, in the DFT code, 17 runs (65 atoms): 1,123 to 8,351 s each on 16 vCPUs (AMD EPYC, AMD EPYC 9755, Intel Xeon, Intel Xeon 6975P-C).", "RPBE single points that steer the search in the DFT code, 31 runs (65 atoms): 135 to 2,223 s each on 16 vCPUs (AMD EPYC, AMD EPYC 9755, Intel Xeon, Intel Xeon 6975P-C, Intel Xeon Platinum 8375C).", "RPBE single points that steer the search in the DFT code, 6 runs (65 atoms): 14 to 27 s each on one H100.", "RPBE points that settle a minimum, and its search for lower states, in the DFT code, 5 runs (65 atoms): 46 to 96 s each on one H100.", "RPBE points that settle a saddle, and its search for lower states, in the DFT code, 6 runs (65 atoms): 52 to 123 s each on one H100.", "r²SCAN+rVV10 single points that steer the search in the DFT code (65 atoms): 21 s on one H100.", "r²SCAN+rVV10 points that settle a saddle, and its search for lower states, in the DFT code (65 atoms): 144 s on one H100.", "r²SCAN+rVV10 points that settle a minimum, and its search for lower states, in the DFT code (65 atoms): 114 s on one H100.", "PBEsol points that settle a minimum, and its search for lower states, in the DFT code (65 atoms): 65 s on one H100.", "r²SCAN+rVV10 relaxation of a clean slab (64 atoms): 25 s on one H100.", "r²SCAN+rVV10 single point of a clean slab, with the search for lower states, in the DFT code (64 atoms): 54 s on one H100.", "PBEsol relaxation of a clean slab (64 atoms): 21 s on one H100.", "PBEsol single point of a clean slab, with the search for lower states, in the DFT code (64 atoms): 25 s on one H100.", "RPBE relaxation of a clean slab (64 atoms): 17 s on one H100.", "RPBE single point of a clean slab, with the search for lower states, in the DFT code (64 atoms): 32 s on one H100."]}